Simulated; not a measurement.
{"series": "The ions of MoCp2Meₙ, in the gas", "what_changes": "the number of Me ligands, n", "about": "These values are gathered from the members' own records, and the series may have further members that aren't given here. A pair of members is compared in the methods that have both. The methods disagree on it if two put it in opposite orders, each by more than any stated margin, and it's otherwise too close to tell if one is within that margin. Signs are counted likewise. A percentage is null where the mean size is within the margin. Agreement between methods doesn't show that they're right.", "quantities": [{"quantity": "the vertical ionisation energy, in eV", "methods_and_checks": ["Single points in PySCF, in a triple-zeta basis with diffuse functions (quadruple zeta for CCSD(T)), on ωB97X-D3(BJ) structures, with a shared spin–orbit shift and, unless the value is vertical, zero-point energy. A member may never have been made. The check that follows covers only the members that are marked as within it. On 24 measured vertical ionisation energies of transition metals' compounds (d⁰ and d¹⁰ halides and oxides, metallocenes and two carbonyls), ωB97M-V is off by a mean of 0.22 eV (2.3%), which passes the limit of 5% that was set beforehand, as do its trends."], "members": [{"member": "MoCp2", "note": "It's within the check.", "ωB97M-V": 5.93, "PBE0-D3(BJ)": 5.87, "r²SCAN-D4": 5.92, "B2GP-PLYP-D3(BJ)": 5.98}, {"member": "MoCp2Me", "ωB97M-V": 5.95, "PBE0-D3(BJ)": 5.84, "r²SCAN-D4": 5.86, "B2GP-PLYP-D3(BJ)": 5.95}, {"member": "MoCp2Me2", "ωB97M-V": 6.07, "PBE0-D3(BJ)": 5.98, "r²SCAN-D4": 5.97, "B2GP-PLYP-D3(BJ)": 6.07}], "agreement": {"margin": 0.05, "all methods": {"on_each_member's_sign": {"agree": 3, "disagree": 0}, "on_each_pair's_order": {"agree": 1, "disagree": 0, "too_close_to_tell": 2}}, "PBE0-D3(BJ) against ωB97M-V": {"on_each_member's_sign": {"agree": 3, "disagree": 0}, "on_each_pair's_order": {"agree": 2, "disagree": 0, "too_close_to_tell": 1}, "mean_difference": -0.0867, "mean_absolute_difference_as_percent_of_the_mean_size": 1.4, "mean_absolute_difference_in_changes_between_members_as_percent_of_their_mean_size": 35.7}, "r²SCAN-D4 against ωB97M-V": {"on_each_member's_sign": {"agree": 3, "disagree": 0}, "on_each_pair's_order": {"agree": 1, "disagree": 0, "too_close_to_tell": 2}, "mean_difference": -0.0667, "mean_absolute_difference_as_percent_of_the_mean_size": 1.1, "mean_absolute_difference_in_changes_between_members_as_percent_of_their_mean_size": 64.3}, "B2GP-PLYP-D3(BJ) against ωB97M-V": {"on_each_member's_sign": {"agree": 3, "disagree": 0}, "on_each_pair's_order": {"agree": 2, "disagree": 0, "too_close_to_tell": 1}, "mean_difference": 0.0167, "mean_absolute_difference_as_percent_of_the_mean_size": 0.3, "mean_absolute_difference_in_changes_between_members_as_percent_of_their_mean_size": 35.7}}}, {"quantity": "the adiabatic ionisation energy, in eV", "methods_and_checks": ["Single points in PySCF, in a triple-zeta basis with diffuse functions (quadruple zeta for CCSD(T)), on ωB97X-D3(BJ) structures, with a shared spin–orbit shift and, unless the value is vertical, zero-point energy. A member may never have been made. Each ion has the lowest form that any start reached. Other isomers weren't searched for, and may lie lower. The check that follows covers only the members that are marked as within it. On 23 measured adiabatic ionisation energies of transition metals' compounds (small oxides, carbonyls, Cp compounds and three monofluorides), ωB97M-V is off by a mean of 0.22 eV (2.9%), which passes the limit of 5% that was set beforehand, as do its trends."], "members": [{"member": "MoCp2", "note": "It's within the check.", "ωB97M-V": 5.86, "PBE0-D3(BJ)": 5.81, "r²SCAN-D4": 5.84, "B2GP-PLYP-D3(BJ)": 5.9}, {"member": "MoCp2Me", "note": "The methods disagree on the spin of MoCp2Me⁺: the singlet is lower in B2GP-PLYP-D3(BJ), by up to 0.06 eV. The relaxed MoCp2Me⁺ is taken as the triplet in every method.", "ωB97M-V": 5.86, "PBE0-D3(BJ)": 5.76, "r²SCAN-D4": 5.76, "B2GP-PLYP-D3(BJ)": 5.86}, {"member": "MoCp2Me2", "ωB97M-V": 5.84, "PBE0-D3(BJ)": 5.78, "r²SCAN-D4": 5.73, "B2GP-PLYP-D3(BJ)": 5.86}], "agreement": {"margin": 0.05, "all methods": {"on_each_member's_sign": {"agree": 3, "disagree": 0}, "on_each_pair's_order": {"agree": 0, "disagree": 0, "too_close_to_tell": 3}}, "PBE0-D3(BJ) against ωB97M-V": {"on_each_member's_sign": {"agree": 3, "disagree": 0}, "on_each_pair's_order": {"agree": 0, "disagree": 0, "too_close_to_tell": 3}, "mean_difference": -0.07, "mean_absolute_difference_as_percent_of_the_mean_size": 1.2, "mean_absolute_difference_in_changes_between_members_as_percent_of_their_mean_size": null}, "r²SCAN-D4 against ωB97M-V": {"on_each_member's_sign": {"agree": 3, "disagree": 0}, "on_each_pair's_order": {"agree": 0, "disagree": 0, "too_close_to_tell": 3}, "mean_difference": -0.0767, "mean_absolute_difference_as_percent_of_the_mean_size": 1.3, "mean_absolute_difference_in_changes_between_members_as_percent_of_their_mean_size": null}, "B2GP-PLYP-D3(BJ) against ωB97M-V": {"on_each_member's_sign": {"agree": 3, "disagree": 0}, "on_each_pair's_order": {"agree": 0, "disagree": 0, "too_close_to_tell": 3}, "mean_difference": 0.02, "mean_absolute_difference_as_percent_of_the_mean_size": 0.3, "mean_absolute_difference_in_changes_between_members_as_percent_of_their_mean_size": null}}}, {"quantity": "the adiabatic electron affinity, in eV", "methods_and_checks": ["Single points in PySCF, in a triple-zeta basis with diffuse functions (quadruple zeta for CCSD(T)), on ωB97X-D3(BJ) structures, with a shared spin–orbit shift and, unless the value is vertical, zero-point energy. A member may never have been made. Each ion has the lowest form that any start reached. Other isomers weren't searched for, and may lie lower. The check that follows covers only the members that are marked as within it. On 36 measured adiabatic electron affinities of transition metals' compounds (mostly oxides and carbonyls, with only two halides), ωB97M-V is off by a mean of 0.20 eV (9.8%), which passes the limit of 12% that was set beforehand, as do its trends."], "members": [{"member": "MoCp2", "note": "It's within the check.", "ωB97M-V": 0.45, "PBE0-D3(BJ)": 0.49, "r²SCAN-D4": 0.5, "B2GP-PLYP-D3(BJ)": 0.76}, {"member": "MoCp2Me", "ωB97M-V": 0.65, "PBE0-D3(BJ)": 0.66, "r²SCAN-D4": 0.69, "B2GP-PLYP-D3(BJ)": 0.88}, {"member": "MoCp2Me2", "ωB97M-V": 0.15, "PBE0-D3(BJ)": 0.11, "r²SCAN-D4": 0.24, "B2GP-PLYP-D3(BJ)": -0.08}], "agreement": {"margin": 0.05, "all methods": {"on_each_member's_sign": {"agree": 2, "disagree": 1}, "on_each_pair's_order": {"agree": 3, "disagree": 0}}, "PBE0-D3(BJ) against ωB97M-V": {"on_each_member's_sign": {"agree": 3, "disagree": 0}, "on_each_pair's_order": {"agree": 3, "disagree": 0}, "mean_difference": 0.00333, "mean_absolute_difference_as_percent_of_the_mean_size": 7.2, "mean_absolute_difference_in_changes_between_members_as_percent_of_their_mean_size": 16.0}, "r²SCAN-D4 against ωB97M-V": {"on_each_member's_sign": {"agree": 3, "disagree": 0}, "on_each_pair's_order": {"agree": 3, "disagree": 0}, "mean_difference": 0.06, "mean_absolute_difference_as_percent_of_the_mean_size": 14.4, "mean_absolute_difference_in_changes_between_members_as_percent_of_their_mean_size": 10.0}, "B2GP-PLYP-D3(BJ) against ωB97M-V": {"on_each_member's_sign": {"agree": 2, "disagree": 1}, "on_each_pair's_order": {"agree": 3, "disagree": 0}, "mean_difference": 0.103, "mean_absolute_difference_as_percent_of_the_mean_size": 61.6, "mean_absolute_difference_in_changes_between_members_as_percent_of_their_mean_size": 108.0}}}, {"quantity": "the peak of the total cross section for ionisation by electrons, in Å²", "methods_and_checks": ["The binary-encounter-Bethe (BEB) model, on PySCF's Hartree–Fock orbitals with its threshold moved to DFT's ionisation energy, or on G₀W₀'s levels from ωB97X-D3(BJ). Both have core potentials beyond Ne. On 1 measured peak cross section of a transition metal's compound, BEB on Hartree–Fock's levels is off by 0.30 Å² (2.0%), but that is too few to judge."], "members": [{"member": "MoCp2", "BEB on Hartree–Fock's levels": 27.6, "BEB on G₀W₀'s levels": 32.4}, {"member": "MoCp2Me", "BEB on Hartree–Fock's levels": 30.5, "BEB on G₀W₀'s levels": 35.8}, {"member": "MoCp2Me2", "BEB on Hartree–Fock's levels": 34.1, "BEB on G₀W₀'s levels": 39.3}], "agreement": {"BEB on G₀W₀'s levels against BEB on Hartree–Fock's levels": {"on_each_member's_sign": {"agree": 3, "disagree": 0}, "on_each_pair's_order": {"agree": 3, "disagree": 0}, "mean_difference": 5.1, "mean_absolute_difference_as_percent_of_the_mean_size": 16.6, "mean_absolute_difference_in_changes_between_members_as_percent_of_their_mean_size": 7.7}}}, {"quantity": "the mean static electronic polarisability, in Å³", "methods_and_checks": ["ωB97M-V without its VV10 term, in PySCF, with all electrons in x2c-TZVPPall and diffuse functions. The polarisability is the electronic part alone, from the dipole in small static fields. The check that follows covers only the members that are marked as within it. On 16 measured polarisabilities (of hydrides, halides, three metallocenes and OsO4), ωB97M-V is off by a mean of 0.31 Å³ (3.6%), which passes the limit of 6% that was set beforehand, as do its trends."], "members": [{"member": "MoCp2", "ωB97M-V": 20.5}, {"member": "MoCp2Me", "ωB97M-V": 22.5}, {"member": "MoCp2Me2", "ωB97M-V": 24.6}]}]}